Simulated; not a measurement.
{"formula": "Cr5B3", "space_group": "I4/mcm", "property": "lattice thermal conductivity", "of": {"temperature_K": 600}, "method": {"name": "the phonons' Boltzmann equation with three-phonon, four-phonon and isotope scattering but none by electrons, and wave-like tunnelling between branches, on forces from r²SCAN", "program": "The DFT code, phono3py 4.13 and FourPhonon 1.3, with our own scripts for the force constants", "known_error": "In our test on six metals, against the lattice's part in published calculations that have the electrons' scattering, three came within 15% and three were about 2 to 4 times too high, and four carbides and nitrides that we checked for their high values were 4 to 9 times too high."}, "notes": ["The conductivity is a mean over directions, for the perfect lattice as it is at 0 K, whether or not that survives to this temperature.", "The force constants were fitted to the forces in 68 randomly displaced supercells, without the long-range forces of Born charges, which need a gap.", "In r²SCAN the crystal has no gap, or one of under 0.1 eV. Heat that electrons carry, which is most of a good metal's, is left out, and so is their scattering of phonons. In our test, InAs, InSb and black phosphorus, whose calculated gaps are under 0.1 eV, came within 13% of their measured conductivities. Cu, TiC and θ-TaN came within 15% of the lattice's part in published calculations that have that scattering, but W was 4 times as high. Al was about 2 to 3.5 times as high as published even without it. TiN, HfN, TaC and NbC, which were checked for their high values, were 4 to 9 times as high as published lattice parts.", "The strongest bonds set the cubic forces' share, which says little of a loosely held atom.", "The carriers' medians are weighted by the heat that each mode carries, and that of the free path needn't be the product of the other two. These medians follow whichever modes still carry the heat, so more scattering can raise them.", "Branches are counted from the lowest at each wavevector.", "The phonons' mesh has 490 wavevectors, and a listed mode's share of the heat is that of all its equivalent wavevectors together. The modes nearest Γ also stand for the longer waves that the mesh misses, so their shares, and those of the lowest frequencies, depend on the mesh.", "Tunnelling between branches is in the conductivity, and is left out of the shares of the heat and of the medians. Tunnelling isn't calculated again for any figure in grains, with one isotope or without four-phonon scattering.", "The grains' walls are taken to scatter every phonon.", "The heat capacity and the diffusivity too are the vibrations' alone.", "The supercells' electrons are smeared by 0.2 eV, which weakens any anomaly that comes from the Fermi surface.", "Wavevectors q are in the reciprocal axes of the conventional cell.", "The remaining notes are on the crystal's structure and ground state.", "r²SCAN puts the magnetic metals Cr, Fe and Co too low in energy beside many of their compounds, so one that has been made can seem unstable, most of all where that element is among its competing phases."], "caution": "Some of these results are doubtful; see the notes after them.", "structure": {"cell": {"a": 5.41, "c": 9.862}, "sites": [["Cr", "4c", 0, 0, 0], ["Cr", "16l", 0.1714, 0.6714, 0.1459], ["B", "4a", 0, 0, 0.25], ["B", "8h", 0.3819, 0.8819, 0]], "relaxed_in": "r²SCAN", "starting_structure": "a calculated one from the Materials Project"}, "values": {"conductivity_W_per_m_K": 24, "conductivity_by_axis_W_per_m_K": {"a": 26, "b": 26, "c": 20}, "isotopically_pure_conductivity_W_per_m_K": 25, "conductivity_in_100_nm_grains_W_per_m_K": 14, "lattice_thermal_diffusivity_mm2_per_s": 5.7, "isochoric_heat_capacity_MJ_per_m3_K": 4.21, "heat_carriers": {"median_free_path_nm": 65, "median_speed_km_per_s": 4.8, "median_lifetime_ps": 14, "percent_of_heat_capacity_that_carries_half_the_heat": 1.4}, "frequency_below_which_heat_is_carried_cm-1": {"50%": 153, "90%": 217}, "percent_of_heat_by_frequency_cm-1": {"0 to 100": 15, "100 to 125": 16, "125 to 150": 16, "150 to 175": 21, "175 to 200": 17, "200 to 225": 6, "225 to 250": 4, "over 250": 5}, "percent_of_heat_by_branch": {"1": 19, "2": 26, "3": 36, "4": 7, "5": 1, "6": 2, "7 to 48": 9}, "modes_that_carry_the_most_heat": [{"branch": 3, "at": "q = (1/7, 1/7, 1/5)", "equivalent_wavevectors": 8, "frequency_cm-1": 128, "speed_km_per_s": 8.2, "lifetime_ps": 21, "percent_of_heat": 4.0}, {"branch": 3, "at": "q = (1/7, 0, 1/5)", "equivalent_wavevectors": 8, "frequency_cm-1": 104, "speed_km_per_s": 8.8, "lifetime_ps": 13, "percent_of_heat": 3.1}, {"branch": 3, "at": "q = (2/7, 1/7, 1/5)", "equivalent_wavevectors": 16, "frequency_cm-1": 179, "speed_km_per_s": 6.8, "lifetime_ps": 14, "percent_of_heat": 3.1}, {"branch": 3, "at": "q = (1/7, 0, 0)", "equivalent_wavevectors": 4, "frequency_cm-1": 83, "speed_km_per_s": 9.1, "lifetime_ps": 18, "percent_of_heat": 3.0}, {"branch": 3, "at": "q = (1/7, 1/7, 0)", "equivalent_wavevectors": 4, "frequency_cm-1": 113, "speed_km_per_s": 8.5, "lifetime_ps": 21, "percent_of_heat": 2.5}, {"branch": 3, "at": "q = (1/7, 1/7, 2/5)", "equivalent_wavevectors": 8, "frequency_cm-1": 160, "speed_km_per_s": 7.1, "lifetime_ps": 20, "percent_of_heat": 2.4}, {"branch": 3, "at": "q = (2/7, 0, 1/5)", "equivalent_wavevectors": 8, "frequency_cm-1": 167, "speed_km_per_s": 7.3, "lifetime_ps": 18, "percent_of_heat": 2.3}, {"branch": 3, "at": "q = (2/7, 1/7, 0)", "equivalent_wavevectors": 8, "frequency_cm-1": 171, "speed_km_per_s": 7.2, "lifetime_ps": 18, "percent_of_heat": 2.2}], "heat_capacity_weighted_anharmonic_linewidth_percent_of_frequency": 0.8, "cubic_forces_at_classical_thermal_displacements_percent_of_harmonic": 16, "four_phonon_percent_of_heat_carrying_phonons_scattering": 8, "tunnelling_percent_of_conductivity": 1}, "ground_state": {"method": "r²SCAN", "program": "dft", "energy_above_hull_meV_per_atom": 39, "magnetic_order": "none"}, "notes_on_the_results": {"notes": ["Its phonons live so long that scattering by electrons, which is left out, may well dominate. So the conductivity may be several times too high, and fall too fast with temperature.", "The conductivity would be 10% higher without four-phonon scattering, and 2% higher in the relaxation-time approximation.", "Our own correction for the longest sound waves, which phono3py's mesh samples poorly, gives 9% of the conductivity.", "A separate calculation of its harmonic spectrum, by frozen waves, found no imaginary mode at its own wavevectors."]}, "run_times": {"this_property": ["Drawing of randomly displaced supercells: 2 s on 4 vCPUs (AMD EPYC).", "r²SCAN single point, 72 runs: from 18 s (48 atoms, 32 k-points) to 3.0 min (80 atoms, 72 k-points) on 16 vCPUs, summing to 58 min.", "phono3py and FourPhonon, phonon Boltzmann transport with three-phonon scattering and randomly sampled four-phonon processes, after a fit of force constants to given forces (16 atoms, 490 three-phonon q-points): 4.5 min on 16 vCPUs (AMD EPYC).", "Together these used 17 vCPU-hours."]}}